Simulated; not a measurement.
{"subject": "a clean grain boundary", "material": "Ag (fcc)", "boundary": "Σ33 (441)[1-10] symmetric tilt boundary", "method": "Plane-wave PAW DFT in our DFT code, at 0 K, without vibrations or spin–orbit coupling. The cell is a periodic bicrystal of 82 atoms, with two equivalent boundaries about 15 Å apart. r²SCAN relaxed its atoms (to 0.01 eV/Å, from a shaken start in place of the program's test for saddles) and its third vector, with the other two held at r²SCAN's bulk lattice. The boundary's energy is the bicrystal's excess over the perfect crystal, on the same k-points in the plane. The work of separation is the energy to part one boundary into two faces in the same repeat, so it has no plastic work and no larger reconstruction. The faces are as the cut leaves them, and may keep part of the boundary. r²SCAN relaxed the faces on a coarser mesh, and their energy is on the bicrystal's. The values in PBEsol and RPBE are single points on r²SCAN's structures, scaled evenly to each method's own bulk volume. The bicrystal's mesh has 96 k-points, a Gaussian smearing of 0.15 eV is extrapolated to none, and the smooth cutoff's middle is 450 eV in r²SCAN, 450 eV in PBEsol and 450 eV in RPBE. The search for lower electronic states was on for these energies.", "search": "Potentials only proposed the structures. 13,884 trials, many with annealing, varied the grains' slide and the boundary's number of atoms, in repeats of up to 2 coincidence cells. Most ran on the learned potential NEP89, and the learned potential PET-MAD ranked the best. The first two searches, which were independent, ended on the same energy. r²SCAN relaxed 4 candidates, and this is the lowest that ended soundly, or the simplest within 0.003 J/m² plus 0.7% of it. The cut is the weakest that the potential found among 52 flat and wavy ones, with the two weakest compared in r²SCAN.", "lab_check": "This sort missed its lab check, of clean boundaries in metals. The median of three of our higher-energy boundaries stood for a polycrystal. The energies were measured hot, and ours are at 0 K. Works of separation are unchecked.", "our_tests": "These are of samples from all our crystals. Of 62 boundaries searched again, about three times as long and from other seeds, 4 fell by 3 to 5% in energy and no other by over 1%. In 30, grains 1.7 times as thick changed the energy by 1.3% on average (at most 6.5%), and the excess volume by 0.03 Å (10% of its mean). Relaxing 13 again, with no symmetry and the program's own tolerances and test for saddles, left 12 within 0.5%, while one grain of the other transformed. On six, VASP's r²SCAN was within 3% of our DFT code's in the work of separation, and in the energy within 4%, or 0.003 J/m² for a twin of 0.02.", "doubts": ["Some of these results are doubtful; see the notes after them."], "geometry": {"relation": "The upper grain is the lower one turned by 180° about the boundary's normal.", "disorientation_deg": 20.1, "lower_grain's_directions": {"x": "[1-10]", "y": "[11-8]"}, "r²SCAN_lattice_constants_A": [4.105, 4.105, 4.105], "in_series": ["symmetric tilt about [1-10], at 159.9° (the tilt angle, which is 0° on (001))"]}, "boundary_energy_J_m2": {"r²SCAN": 0.476, "PBEsol": 0.573, "RPBE": 0.377}, "work_of_separation_J_m2": {"r²SCAN": 1.67, "PBEsol": 1.81, "RPBE": 0.96}, "agreement": "The methods agree on the sign of the boundary's energy, and span 41% of r²SCAN's value. The methods agree on the sign of the work of separation, and span 51% of r²SCAN's value.", "r²SCAN_plain_faces": {"about": "r²SCAN relaxed the perfect crystal's slab, 14 Å thick or more and in its smallest repeat, at the flat cut on this plane that the potential found weakest. Where the grains' planes differ, it's the mean of their two slabs. The work to those faces is the work of that cleaving less the boundary's energy.", "work_of_cleaving_the_perfect_crystal_J_m2": 2.11, "work_of_separation_to_those_faces_J_m2": 1.63}, "r²SCAN_form": {"about": "A bond joins atoms within 3.5 Å. An atom is disturbed if its nearest shells, of twelve or more atoms, lie, as a root mean square, over a tenth of the shortest bond from their places in either grain. A hole's radius is the distance from its middle to the nearest nucleus. Counts are for one boundary.", "excess_volume_A3_per_A2": 0.24, "repeat_in_coincidence_cells": 1, "repeat's_area_A2": 48.4, "the_boundary's_plane_is": "a glide plane", "disturbed_atoms_per_nm2": 33.1, "net_bonds_missing_per_nm2": 8.3, "bonds_cut_in_separation_per_nm2": 45.5, "shortest_distances_A": {"bicrystal": {"Ag–Ag": 2.73}, "bulk": {"Ag–Ag": 2.9}}, "roomiest_hole's_radius_A": {"bicrystal": 2.33, "bulk": 2.05}}, "r²SCAN_sites": {"about": "The 12 most disturbed of the boundary's unlike sites, and then the bulk's.", "columns": ["element", "height_over_the_boundary_A", "in_each_repeat", "bonds", "shortest_bond_A", "mean_bond_A", "voronoi_volume_A3", "bader_charge_e"], "rows": [["Ag", 0.72, 2, 11, 2.73, 2.96, 18.9, 0.0], ["Ag", 0.28, 2, 11, 2.77, 2.91, 18.1, -0.01], ["Ag", 1.83, 2, 12, 2.86, 2.93, 17.8, 0.01], ["Ag", 2.72, 2, 11, 2.73, 2.94, 18.7, 0.0], ["Ag", 0.65, 2, 12, 2.85, 2.91, 17.3, 0.01], ["Ag", 2.0, 2, 11, 2.77, 2.84, 16.9, -0.02], ["Ag", 3.4, 2, 13, 2.9, 3.0, 18.6, 0.01], ["Ag", 1.32, 2, 11, 2.79, 2.89, 17.8, -0.01], ["Ag", 2.6, 2, 12, 2.8, 2.9, 16.9, 0.0], ["Ag", 4.73, 2, 12, 2.77, 2.9, 17.1, 0.0], ["Ag", 5.44, 2, 12, 2.84, 2.93, 17.7, 0.01], ["Ag", 3.86, 2, 12, 2.81, 2.88, 16.7, 0.0], ["Ag", "bulk", null, 12, 2.9, 2.9, 17.3, 0.0]]}, "r²SCAN_other_forms": [{"repeat_in_coincidence_cells": 1, "boundary_energy_J_m2": 0.488, "excess_volume_A3_per_A2": 0.25}], "r²SCAN_structure": {"about": "The relaxed bicrystal, in Cartesian Å. One boundary lies at z = 14.89, and the other at about 0.", "cell": [[2.903, 0.0, 0.0], [0.0, 16.675, 0.0], [0.0, 0.0, 29.777]], "atoms": ["Ag 2.18 3.44 0.28", "Ag 0.73 9.08 0.65", "Ag 0.73 15.37 0.72", "Ag 0.73 5.58 1.32", "Ag 0.73 1.37 1.83", "Ag 2.18 11.17 2.00", "Ag 2.18 7.60 2.60", "Ag 0.73 13.52 2.72", "Ag 2.18 3.62 3.07", "Ag 2.18 16.01 3.40", "Ag 0.73 9.65 3.86", "Ag 0.73 5.79 4.29", "Ag 0.73 1.68 4.67", "Ag 2.18 11.96 4.73", "Ag 0.73 14.35 5.44", "Ag 2.18 7.91 5.58", "Ag 2.18 3.96 5.95", "Ag 2.18 16.62 6.43", "Ag 0.73 10.17 6.65", "Ag 0.73 6.14 7.27", "Ag 2.18 12.51 7.44", "Ag 0.73 2.19 7.62", "Ag 0.73 14.84 8.24", "Ag 2.18 8.39 8.46", "Ag 2.18 4.38 8.94", "Ag 2.18 0.43 9.31", "Ag 0.73 10.67 9.45", "Ag 2.18 13.05 10.16", "Ag 0.73 6.66 10.22", "Ag 0.73 2.55 10.59", "Ag 0.73 15.36 11.03", "Ag 2.18 9.00 11.49", "Ag 2.18 4.72 11.82", "Ag 0.73 11.50 12.17", "Ag 2.18 0.74 12.29", "Ag 2.18 13.84 12.88", "Ag 0.73 6.97 13.06", "Ag 0.73 2.76 13.57", "Ag 0.73 9.64 14.17", "Ag 0.73 15.93 14.24", "Ag 2.18 4.90 14.61", "Ag 0.73 13.23 15.17", "Ag 2.18 7.60 15.54", "Ag 2.18 1.30 15.61", "Ag 2.18 11.09 16.21", "Ag 2.18 15.30 16.72", "Ag 0.73 5.51 16.89", "Ag 0.73 9.08 17.49", "Ag 2.18 3.16 17.61", "Ag 0.73 13.05 17.96", "Ag 0.73 0.67 18.29", "Ag 2.18 7.03 18.75", "Ag 2.18 10.89 19.18", "Ag 2.18 15.00 19.56", "Ag 0.73 4.72 19.62", "Ag 2.18 2.33 20.33", "Ag 0.73 8.77 20.47", "Ag 0.73 12.72 20.84", "Ag 0.73 0.06 21.32", "Ag 2.18 6.50 21.53", "Ag 2.18 10.53 22.16", "Ag 0.73 4.17 22.33", "Ag 2.18 14.48 22.51", "Ag 2.18 1.84 23.13", "Ag 0.73 8.28 23.35", "Ag 0.73 12.30 23.83", "Ag 0.73 16.25 24.20", "Ag 2.18 6.01 24.34", "Ag 0.73 3.62 25.05", "Ag 2.18 10.01 25.10", "Ag 2.18 14.12 25.48", "Ag 2.18 1.31 25.91", "Ag 0.73 7.67 26.38", "Ag 0.73 11.96 26.70", "Ag 2.18 5.18 27.06", "Ag 0.73 15.94 27.18", "Ag 0.73 2.83 27.77", "Ag 2.18 9.71 27.95", "Ag 2.18 13.92 28.46", "Ag 2.18 7.04 29.05", "Ag 2.18 0.74 29.13", "Ag 0.73 11.78 29.50"]}, "notes_on_the_results": {"doubts": ["Few or none of the search's random starts led straight to this form, so a lower one may well exist.", "A lower candidate was set aside, since its grains had distorted to their middles or its relaxation hadn't ended.", "The grains are distorted even in their middles (an atom's neighbours lie up to 0.22 Å from their places), so the two boundaries interact. ", "Its other forms may differ from it only in their grains' thickness."]}, "run_times": ["search for the boundary's low forms, on the learned potential NEP89 (in LAMMPS) and the learned potential PET-MAD, 6 runs: 773 to 1,047 s each on 16 vCPUs (AMD EPYC, Intel Xeon).", "r²SCAN relaxation of the bulk, in our DFT code (1 atoms): 17 s on 16 vCPUs (AMD EPYC).", "r²SCAN relaxation of one form of the boundary, with single points of it and of the perfect crystal, in our DFT code, 4 runs (78 to 82 atoms): 436 to 1,275 s each on 16 vCPUs (Intel Xeon).", "r²SCAN single points of the bicrystal and the perfect crystal, in our DFT code (82 atoms): 37 s on one H100.", "search for the weakest cut, on the learned potential PET-MAD (82 atoms): 71 s on 16 vCPUs (Intel Xeon).", "r²SCAN relaxation and single point of the cleaved cell, in our DFT code, 2 runs (82 atoms): 40 to 63 s each on one H100.", "PBEsol relaxation of the bulk, in our DFT code (1 atoms): 20 s on 16 vCPUs (AMD EPYC).", "PBEsol single points of the bicrystal and the perfect crystal, in our DFT code (42 atoms): 1,316 s on 16 vCPUs (Intel Xeon).", "PBEsol single point of the cleaved cell, in our DFT code, in which at least one calculation stopped for want of memory: 1,249 s on 16 vCPUs (Intel Xeon).", "PBEsol single point of the cleaved cell, in our DFT code (82 atoms): 51 s on one H100.", "RPBE relaxation of the bulk, in our DFT code (1 atoms): 13 s on 16 vCPUs (AMD EPYC).", "RPBE single points of the bicrystal and the perfect crystal, in our DFT code (82 atoms): 609 s on 16 vCPUs (Intel Xeon).", "RPBE single point of the cleaved cell, in our DFT code, in which at least one calculation stopped for want of memory: 701 s on 16 vCPUs (Intel Xeon).", "RPBE single point of the cleaved cell, in our DFT code (82 atoms): 42 s on one H100.", "r²SCAN single points of the bicrystal and the perfect crystal, in our DFT code (78 atoms): 2,114 s on 16 vCPUs (Intel Xeon).", "search for the perfect crystal's weakest flat cut, on the learned potential PET-MAD (40 atoms): 24 s on 8 vCPUs (AMD EPYC).", "r²SCAN relaxation and single point of the cleaved cell, in our DFT code (40 atoms): 590 s on 16 vCPUs (Intel Xeon)."]}